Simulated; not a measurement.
{"formula": "K2BrClF8", "space_group": "Immm", "property": "electric field gradients and quadrupole couplings", "method": {"name": "r²SCAN", "program": "dft", "known_error": "In our tests on 74 crystals, 83 quadrupole couplings of various elements lay typically 10% from the measured ones, and within 25% four times in five, though small ones can be far off."}, "notes": ["The gradients are for atoms at rest. Vzz is the tensor's principal value of largest size. A coupling is the size of eQVzz/h, for the isotope's tabulated quadrupole moment Q (Stone, IAEA, INDC(NDS)-0833, 2021). A site's number counts its element's sites in the structure's order.", "The remaining notes are on the crystal's structure and ground state.", "The gap of a halide in r²SCAN is typically 25 to 35% too narrow, by our tests."], "structure": {"cell": {"a": 5.184, "b": 6.443, "c": 11.385}, "sites": [["K", "4i", 0, 0, 0.2869], ["Br", "2b", 0, 0.5, 0.5], ["Cl", "2d", 0.5, 0, 0.5], ["F", "4h", 0, 0.2052, 0.5], ["F", "4j", 0.5, 0, 0.1686], ["F", "8l", 0, 0.3025, 0.1142]], "relaxed_in": "r²SCAN", "starting_structure": "a calculated one, made by putting other elements into a structure from the Materials Project or the Crystallography Open Database and relaxing it with the learned potential PET-OMat"}, "values": {"sites": {"K": {"Vzz_1e21_V_per_m2": -0.99, "asymmetry": 0.19, "isotope": "39K", "quadrupole_coupling_size_MHz": 1.44, "highest_NQR_line_MHz": 0.726}, "Br": {"Vzz_1e21_V_per_m2": -157, "asymmetry": 0.01, "isotope": "79Br", "quadrupole_coupling_size_MHz": 1173, "highest_NQR_line_MHz": 587}, "Cl": {"Vzz_1e21_V_per_m2": -77.3, "asymmetry": 0.0, "Vzz_axis": "along a", "isotope": "35Cl", "quadrupole_coupling_size_MHz": 153, "highest_NQR_line_MHz": 76.4}, "F1": {"Vzz_1e21_V_per_m2": 19.8, "asymmetry": 0.32}, "F2": {"Vzz_1e21_V_per_m2": 19.1, "asymmetry": 0.15}, "F3": {"Vzz_1e21_V_per_m2": 23.8, "asymmetry": 0.08}}}, "ground_state": {"method": "r²SCAN", "program": "dft", "energy_above_hull_meV_per_atom": 26, "magnetic_order": "none"}, "notes_on_the_results": {"notes": ["By Löwdin's projections, Cl's p orbital along the axis of Vzz holds 1.99 electrons, and the two across it 0.90 each on average. These counts move charge from anions to cations, so they compare only between sites with like neighbours, and to about 0.03 electron. In our tests such counts followed large changes of a gradient, but not always those of about 10%."]}, "run_times": {"this_property": ["r²SCAN single point with electric field gradients (12 atoms, 240 k-points): 17 s on 4 vCPUs (Intel Xeon).", "r²SCAN single point (12 atoms, 240 k-points): 24 s on 4 vCPUs (Intel Xeon).", "Together these used 2.7 vCPU-minutes."]}}